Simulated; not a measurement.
{"formula": "SrCd3Br8", "space_group": "R-3m", "property": "orbital make-up of the electronic states", "method": {"name": "r²SCAN+rVV10, with Löwdin's projections of the states", "program": "our DFT code", "known_error": "In our tests on 61 crystals, our DFT code and VASP agreed within 0.05 eV on a centre and 1 point on a share nine times in ten, but another choice of orbitals often changes a share by 10 to 60% of itself, and typically moves a centre by 0.1 eV, or by 0.3 for an early metal's d and 0.7 for a metal's p."}, "notes": ["Our DFT code projects the states on free atoms' orbitals, made orthogonal by Löwdin's method, and our own script averages over energy, so counts and shares are approximate.", "A shell's centre is the mean energy of the middle 80% of its filled states, over all its element's atoms, and its marks are the means around their 10% and 90% points. Its count includes its share of the bonds, so a formally empty shell has one too.", "In our tests against measurement (in arXiv:1505.05245 and arXiv:2007.11150), r²SCAN put the d states of Zn and Cd 1.6 to 3.2 eV too high.", "Energies are from the valence-band top, and states are counted down to −17 eV. A shell may have gaps between its marks, so its centre is a mean and needn't be a level. Weight in a distant band can pull a mark far out, and the centre too.", "The shares of the highest filled and the lowest empty state are means over any states that are degenerate with them. Those within 0.3 eV can differ, since a flatter band nearby can outweigh that state.", "The empty d shell of Sr is projected on for the shares, and not for the counts.", "The d shell of Sr is wide enough to take in part of the neighbours' states, so its weight in the filled states can be too high.", "These states are calculated without spin–orbit coupling, which would split Br 4p.", "The remaining notes are on the crystal's structure and ground state.", "The gap of a halide in r²SCAN+rVV10 is typically 25 to 35% too narrow, by our tests."], "caution": "Some of these results are doubtful; see the notes after them.", "structure": {"cell": {"a": 8.217, "c": 18.88}, "sites": [["Sr", "3a", 0, 0, 0], ["Cd", "9e", 0.5, 0, 0], ["Br", "6c", 0, 0, 0.2513], ["Br", "18h", 0.155, 0.845, 0.5827]], "relaxed_in": "r²SCAN+rVV10", "starting_structure": "a calculated one from the Alexandria database"}, "values": {"filled_shells": {"Cd 4d": {"electrons_per_atom": 10.0, "centre_eV": -6.95, "lower_mark_eV": -7.1, "upper_mark_eV": -6.8}, "Br 4p": {"electrons_per_atom": 5.6, "centre_eV": -1.24, "lower_mark_eV": -2.9, "upper_mark_eV": -0.2}}, "shares_within_0.3_eV_of_the_valence_band_top_percent": {"Br 4p": 96, "Cd 4d": 3, "the rest": 1}, "shares_within_0.3_eV_of_the_conduction_band_bottom_percent": {"Br 4p": 20, "Sr 4d": 1, "the rest": 79}, "shares_of_the_highest_filled_state_percent": {"Br 4p": 96, "Cd 4d": 3}, "shares_of_the_lowest_empty_state_percent": {"Br 4p": 17, "Sr 4d": 2, "the rest": 82}}, "ground_state": {"method": "r²SCAN+rVV10", "program": "our DFT code", "energy_above_hull_meV_per_atom": 38, "magnetic_order": "none"}, "notes_on_the_results": {"notes": ["The rest of the states lies in shells that aren't named, such as most elements' outer s, or in no orbital, as between the atoms. At the conduction-band bottom it is so large that the named shells are a poor description. Most metals' empty p shells aren't projected on, so their neighbours' counts and shares take in part of that weight."]}, "run_times": {"this_property": ["Our DFT code, r²SCAN+rVV10 single point with density of states, 2 runs (12 atoms, 4×4×4 k-mesh, 9×9×9 k-mesh for the density of states): 28 to 36 s each on 16 vCPUs (Intel Xeon).", "Of these, the runs added for the analysis of the shells (methods run: r²SCAN+rVV10) used 9.6 vCPU-minutes.", "Of these, the runs added for the analysis of the band edges (methods run: r²SCAN+rVV10) used 7.5 vCPU-minutes.", "A calculation may also rest on runs that weren't added for it."]}}